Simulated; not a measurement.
{"formula": "La2ScAu3Ga4", "space_group": "P-4m2", "property": "Mössbauer parameters", "of": {"nucleus": "197Au"}, "method": {"name": "r²SCAN", "program": "dft", "known_error": "Those of linear gold(I) were 11 to 38% too small, and those of square-planar gold(III) up to 1.9 mm/s off, most of all where the measured one is near zero."}, "notes": ["Spin–orbit coupling is left out, which can move the gradients at and beside Au. In our tests it moved some heavy elements' by next to nothing, and Bi's in Bi₂Se₃ by over half.", "The line was fitted to shifts from −1.47 to +2.45 mm/s, so one outside that range may be further off."], "caution": "Some of these results are doubtful; see the notes after them.", "structure": {"cell": {"a": 4.337, "c": 11.391}, "sites": [["La", "2g", 0, 0.5, 0.2583], ["Sc", "1a", 0, 0, 0], ["Au", "1b", 0.5, 0.5, 0], ["Au", "2g", 0, 0.5, 0.6274], ["Ga", "1c", 0.5, 0.5, 0.5], ["Ga", "1d", 0, 0, 0.5], ["Ga", "2g", 0, 0.5, 0.8512]], "relaxed_in": "r²SCAN", "starting_structure": "a calculated one from the Alexandria database"}, "values": {"sites": {"Au1": {"isomer_shift_mm_per_s": null, "quadrupole_splitting_mm_per_s": 0.06, "Vzz_1e21_V_per_m2": 0.6, "asymmetry": 0, "Vzz_axis": "along c"}, "Au2": {"isomer_shift_mm_per_s": null, "quadrupole_splitting_mm_per_s": -0.33, "Vzz_1e21_V_per_m2": -2.93, "asymmetry": 0.63, "Vzz_axis": "along c (towards a neighbouring Ga)"}}}, "ground_state": {"method": "r²SCAN", "program": "dft", "energy_above_hull_meV_per_atom": 76, "magnetic_order": "none"}, "notes_on_the_results": {"notes": ["The parameters are for atoms at rest. Velocities are for the γ ray of 77.3 keV. The splitting has the sign of eQVzz, for the ground level's tabulated quadrupole moment Q of +547 mb (Stone, IAEA, INDC(NDS)-0833, 2021). A site's number counts its element's sites in the structure's order.", "At Au1 the isomer shift comes out as +3.37 mm/s.", "At Au1, a coarser mesh of k-points changes the quadrupole splitting by 0.01 mm/s.", "At Au2 the isomer shift comes out as +4.70 mm/s.", "By Löwdin's projections in the DFT code, Au1's d orbitals hold 9.54 electrons, and dxy + dx²−y² − (dxz + dyz)/2 − dz² is 0.00, with z along the axis of Vzz; Au2's d orbitals hold 9.52 electrons, and dxy + dx²−y² − (dxz + dyz)/2 − dz² is −0.01, with z along the axis of Vzz. These counts move charge from anions to cations, so they compare only between sites with like neighbours, and to about 0.03 electron. A positive imbalance makes Vzz more positive, but uneven p orbitals, which aren't counted, often outweigh it.", "The isomer shift is against a source in Pt, from the density at the nucleus by a straight line that is fitted to the measured shifts of 12 sites. It misses those by nearly a fifth of their range, so the shift isn't given as a value."]}, "run_times": {"this_property": ["r²SCAN single point with electric field gradients (10 atoms, 1,960 k-points): 3.4 min on 4 vCPUs (Intel Xeon).", "r²SCAN single point with electric field gradients on a coarser k-mesh as a check (10 atoms, 864 k-points): 74 s on 4 vCPUs (Intel Xeon).", "r²SCAN single point (10 atoms, 384 k-points): 64 s on 4 vCPUs (Intel Xeon).", "Together these used 23 vCPU-minutes."]}}